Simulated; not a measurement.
{"formula": "YAu", "space_group": "Cmcm", "property": "electron–phonon coupling and superconductivity", "method": {"name": "Harmonic phonons and their coupling to the electrons by linear response in PBEsol, with spin–orbit coupling, and then the isotropic Eliashberg equations, with an assumed μ* of 0.13, the conventional value (arXiv:cond-mat/9604124), which we take at the phonons' root mean square energy", "program": "dft", "known_error": "In our tests on 11 heavy superconductors it gave 0.4 to 3.4 times the measured transition temperatures, and typically 0.8 times."}, "notes": ["The mesh of phonons stands for a supercell 11 Å wide. The electrons' smearing of 0.4 eV, with which the phonons were calculated, can hide a weak charge-density wave. For the sums over the Fermi surface, the phonons and their coupling were interpolated onto a much denser mesh.", "A transition temperature of zero means that none was found down to 0.1 K.", "It's in PBEsol since the DFT code's linear response in r²SCAN doesn't take spin–orbit coupling."], "caution": "Some of these results are doubtful; see the notes after them.", "structure": {"cell": {"a": 3.742, "b": 10.964, "c": 4.638}, "sites": [["Y", "4c", 0, 0.1383, 0.25], ["Au", "4c", 0, 0.4125, 0.25]], "relaxed_in": "r²SCAN", "starting_structure": "a calculated one from the Materials Project"}, "values": {"electron_phonon_coupling_lambda": 0.34, "lambda_by_the_element_that_moves": {"Y": 0.17, "Au": 0.17}, "three_lowest_branches_share_of_lambda_percent": 38, "most_strongly_coupled_share_of_the_zone_that_gives_half_of_lambda_percent": 43, "superconducting_temperature_K": 0.0, "superconducting_temperature_at_other_mu_star_K": {"0.10": 0.14, "0.16": 0}, "superconducting_temperature_anisotropic_K": 0.0, "sommerfeld_coefficient_with_phonon_enhancement_mJ_per_K2_per_mol_of_formula_units": 4.2, "states_of_both_spins_at_fermi_level_per_eV_per_atom": 0.67, "plasma_energy_eV": 3.5, "root_mean_square_fermi_speed_1e6_m_per_s": 0.4, "coupling_weighted_logarithmic_mean_phonon_energy_meV": 10, "coupling_weighted_root_mean_square_phonon_energy_meV": 13, "lambda_times_mean_square_phonon_energy_meV2": 58, "phonon_energy_below_which_half_of_lambda_lies_meV": 11, "highest_phonon_energy_meV": 20}, "ground_state": {"method": "r²SCAN", "program": "dft", "energy_above_hull_meV_per_atom": 0, "magnetic_order": "none"}, "notes_on_the_results": {"notes": ["The values aren't for the structure given, but for the one to which it relaxes again in PBEsol without spin–orbit coupling, where its volume is 3.1% smaller.", "With an eighth of the points on the mesh for the Fermi surface, λ comes out 2% lower. The full mesh's density of states is within 3% of the converged one. The phonons' own mesh wasn't refined. The phonons were calculated directly at none of the wavevectors that would double the primitive cell, so an instability there could be missed."]}, "run_times": {"this_property": ["PBEsol single point (4 atoms, 120 k-points): 5 s on 4 vCPUs (AMD EPYC).", "PBEsol relaxation (4 atoms, 420 k-points, 5 steps): 9 s on 4 vCPUs (AMD EPYC).", "PBEsol relaxation (4 atoms, 2,160 k-points, 7 steps): 12 s on 16 vCPUs (AMD EPYC).", "PBEsol+SOC DFPT electron–phonon coupling with its ground state, Boltzmann resistivity and Eliashberg equations (4 atoms, 9×9×9 k-mesh, 3×3×3 q-mesh, 22×22×22 fine k- and q-mesh): 45 min on 60 vCPUs (AMD EPYC).", "Together these used 45 vCPU-hours."]}}